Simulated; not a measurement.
{"formula": "HfTiO4", "space_group": "P-1", "property": "point defect", "of": {"defect": "Ce on Hf's site"}, "method": {"name": "r²SCAN supercell at one k-point, searched from several starting structures in PBEsol, relaxed in VASP, given its energies by single points in our DFT code, corrected for its size, and set against HSE06's band edges, with VASP's changes of energy in a larger supercell of 192 atoms", "program": "VASP 6.6.1 for the supercells' structures, with our DFT code for their energies, our DFT code for the band edges and the permittivity, and pydefect 0.10.1 for the correction", "known_error": "Levels of a 4f shell weren't checked against measurement, but in r²SCAN Eu's lay 1.1 and 2.9 eV nearer the valence band, in two crystals, than an empirical model of spectra puts them; formation energies were 0.5 eV off for Schottky and Frenkel pairs, nearly all in halides, and a like calculation of neutral oxygen vacancies was 0.8 eV off; those tests had no larger supercell. All those tests but the oxygen vacancies' had VASP's energies for the supercells, and not our DFT code's. The cells weren't relaxed again in our DFT code, which would usually change the energies only slightly. A capture's relaxation and emission peak are more sensitive to that."}, "notes": ["Those differ slightly, which adds to the error of any difference between the runs, and can by itself fail a check.", "Charges from +2 to −2 were calculated, in a supercell of 96 atoms whose images lie 10.7 Å apart. There, at one mean-value k-point, away from Γ, VASP relaxed 47 defect structures with PBEsol, and then, with r²SCAN, the best at each charge that the defect held. A relaxation stops, often at its first step in the second functional, once it is predicted to gain under 4 meV more in the first or 8 meV in the second, and that gain is counted. One that runs out of steps may have up to 50 meV left. The size correction (after Kumagai and Oba) uses a static permittivity of 18 to 30 by axis.", "Where Ce has a partly filled d or f shell, its levels are less sure, since r²SCAN misplaces such a shell. Spin–orbit coupling is left out, though it is strong in the f shell of Ce.", "The remaining notes are on the crystal's structure and ground state.", "In a wide-gap oxide of Ti, V, Nb, Ta, Mo or W, the gap in r²SCAN is typically 0 to 15% below the measured edge of absorption, by our tests."], "caution": "Some of these results are doubtful; see the notes after them.", "values": {"host_band_gap_eV": 4.92, "stable_charges": [2, 0, -1], "further_charges_may_be_stable": true, "transition_levels": [{"charges": "+2/0", "above_valence_band_eV": 0.57, "below_conduction_band_eV": 4.34}, {"charges": "0/-1", "above_valence_band_eV": 3.56, "below_conduction_band_eV": 1.36}], "formation_energy_with_fermi_level_at_valence_band_top_eV": {"+2": -0.62, "0": 0.52, "-1": 4.08}, "formation_energy_with_fermi_level_in_mid_gap_eV": 0.52, "growth_for_these_energies": {"favours_the_defect": "most", "chemical_potentials_from_elements_at_0_K_eV": {"Ce": -8.95, "Hf": -9.21}, "in_equilibrium_with": ["the phases into which the crystal would decompose, in its place", "solid HfO₂ from the Materials Project", "solid CeO₂ from the Materials Project"]}, "unpaired_electrons": {"+2": 0, "0": 0, "-1": 1}, "capture_of_a_carrier": {"charge_before": -1, "captures": "hole", "zero_phonon_line_eV": 3.56, "relaxation_energy_eV": 0.63, "mean_phonon_energy_meV": 78, "huang_rhys_factor": null, "classical_barrier_to_nonradiative_capture_eV": null, "emission_peak_if_radiative_eV": 2.93, "emission_width_at_300_K_eV": 0.55}}, "structure": {"cell": {"a": 4.88, "b": 5.021, "c": 5.354, "alpha": 94.65, "beta": 92.22, "gamma": 94.22}, "sites": [["Hf", "2i", 0.0248, 0.2801, 0.2184], ["Ti", "2i", 0.473, 0.2427, 0.6911], ["O", "2i", 0.218, 0.0831, 0.8826], ["O", "2i", 0.2474, 0.5915, 0.0779], ["O", "2i", 0.2557, 0.524, 0.5628], ["O", "2i", 0.291, 0.0434, 0.3849]], "relaxed_in": "r²SCAN", "starting_structure": "an ordered model of a disordered alloy, made by putting other elements into a structure from the Materials Project or the Crystallography Open Database and relaxing it with the learned potential PET-OMat"}, "ground_state": {"method": "r²SCAN", "program": "our DFT code", "energy_above_hull_meV_per_atom": 16, "magnetic_order": "none"}, "notes_on_the_results": {"notes": ["Aligned by the mean electrostatic potential, HSE06's valence-band top lies 0.67 eV below r²SCAN's, and its conduction-band bottom 0.63 eV above r²SCAN's, whose gap is 3.61 eV with the supercell's settings. These values leave out spin–orbit coupling, which hardly changes the ground state's gap. Unless it is said below, a deep level stays put while those edges move, so its depth changes by that edge's shift.", "The formation energies and levels are from single points in our DFT code with r²SCAN, at the same k-point, on the structures that VASP relaxed: the perfect cell's and the defect's at charges of +2, 0 and −1, and also as the trapped hole distorts it. The elements' energies are our DFT code's too, as the chemical potentials are. The structures, the spins, the orbitals that decide which states count, the changes in the larger supercell and the relaxation that follows a capture are VASP's. So are r²SCAN's own gap and band edges above, and the energy by which the perfect crystal traps a carrier, which therefore compares only roughly with the energies here. Any other structure's energy is VASP's, plus the two codes' difference at the nearest of those charges.", "With r²SCAN, VASP also relaxed the states that are stable or nearly so in a larger supercell, of 192 atoms whose images lie 13.5 Å apart, and corrected them likewise. That changed their energies by +0.06 eV at +2, 0.00 eV at +1 with the hole trapped, 0.00 eV at +1 with the hole trapped in another way, −0.03 eV at 0 and −0.09 eV at −1. The results include those changes, while the structures, the relaxation that follows a capture and any other state's energy are the first cell's. Counting from the valence-band top, the first cell alone gave (+2/0) at 0.62 eV; (0/−1) at 3.61 eV.", "The level (+2/0) takes more than one electron at once, but there the charge +1 lies 0.10 eV higher with its hole self-trapped (and its self-interaction taken out), so near that a negative U isn't shown.", "At a charge of 0, it has 7 O at 2.16 to 2.49 Å, where Hf had 7 O at 2.05 to 2.33 Å. At a charge of −1, with one unpaired electron and 74% of the atoms' spin on one Ce, it has 7 O at 2.23 to 2.53 Å, where Hf had 7 O at 2.05 to 2.33 Å. At a charge of +2, it has 7 O at 2.15 to 2.50 Å, where Hf had 7 O at 2.05 to 2.33 Å, and lies 0.3 Å off the site, and one O atom has moved 1.1 Å off its site, and two O have formed a bond of 1.48 Å.", "These energies put the crystal 16 meV per atom above its competing phases of other formulas, which is within the functional's error, so it is taken as level with them, which narrows the chemical potentials' range or fixes them.", "At a charge of −1 the defect can capture a hole from the valence-band top, which frees 3.56 eV. The atoms then move, by 1.1 amu^½ Å in mass-weighted distance, and give 0.63 eV to phonons, so the emission peaks at 2.93 eV. Of that relaxation, 0.26 eV is the correction for the cell's size, mostly for the ions' polarisation beyond it. The motion and its forces are only those within the cell. By the forces that set off that motion, the phonons' mean energy is 78 meV. That makes the band 0.52 eV wide at half its height in the cold, and 0.55 eV at 300 K. The classical barrier to capture and the Huang–Rhys factor are too sensitive to the small forces that were left on the initial structure to be given. Any error in HSE06's gap passes into these energies. Stiff modes rule the phonons' mean energy, so a Huang–Rhys factor made from it would be a lower bound. This isn't the light of a transition within Ce's own d or f shells, which wasn't calculated. The hole is taken from its band's edge, though by this method it first traps itself in this crystal, by 0.48 eV, which would lower the zero-phonon line by as much. In our tests in GaN, this method's emission peaks were 0.15 to 0.9 eV too low.", "With the Fermi level at the valence-band top, the formation energy is 0.05 eV at a charge of +1. By these runs that charge is never stable.", "O₂ is taken as no richer than at 1000 K and 1 bar, and all else is at 0 K. With the Fermi level less than 0.31 eV above the valence-band top, or less than 0.84 eV below the conduction-band bottom, its energy is below zero, so it would form until it had pushed the Fermi level back.", "The level (+2/0) lies inside r²SCAN's own valence band, and would leave the gap if it moved with that edge to HSE06's. By this method, the last hole at a charge of +2 is bound hardly more deeply, if at all, than one that traps itself in the perfect crystal, which gains 0.48 eV with its self-interaction avoided. So it may belong or pass to the host, and that charge may not be stable. An electron that might trap itself beside it wasn't sought. This Ce has no valence electron left to give once the defect's charge is 0, so at +2 the further holes are on the host's atoms. Only the nearest neighbours are listed, so longer bonds may be left out. In such a compound of Ti, HSE06's gap may be too wide as well as too narrow, and the levels' depths err with it. The edges' error also passes into the formation energies of charged states, and of those with a shallow or localised carrier."]}, "run_times": {"this_property": ["Our DFT code, r²SCAN single point (12 atoms, 80 k-points): 9 s on 4 vCPUs (Intel Xeon 6975P-C).", "Our DFT code, HSE06 single point with band energies (12 atoms, 48 k-points, bands at 8 k-points): 93 s on 16 vCPUs (AMD EPYC).", "Our DFT code, r²SCAN single point with band energies (12 atoms, 160 k-points, bands at 4 k-points): 17 s on 4 vCPUs (Intel Xeon 6975P-C).", "Our DFT code, r²SCAN DFPT Γ-point phonons, permittivity and Born charges with their ground state (12 atoms, 80 k-points, further k-points of its own for the field's response): 1.7 min on 4 vCPUs (Intel Xeon Platinum 8488C).", "pydefect, finite-size charge corrections, 59 runs: 2 to 4 s each on 4 vCPUs, summing to 2.4 min.", "Our DFT code, r²SCAN single point, 4 runs (96 atoms, 1 k-point): from 63 s to 1.8 min on 4 vCPUs (Intel Xeon), summing to 5.9 min.", "Our DFT code, r²SCAN single point (96 atoms, 1 k-point, spin-polarised, charged cell): 11 min on 16 vCPUs (Intel Xeon).", "Our DFT code, r²SCAN single point with band energies (12 atoms, 160 k-points, bands at 18 k-points): 36 s on 4 vCPUs (Intel Xeon).", "Its runs, timed or not, include those on the perfect crystal, and any on an element, but not those behind its hull of competing phases."]}}